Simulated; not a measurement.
{"formula": "NaSr3NbO6", "space_group": "R-3c", "property": "lattice thermal conductivity", "of": {"temperature_K": 300}, "method": {"name": "the phonons' Boltzmann equation with three-phonon, four-phonon and isotope scattering, and wave-like tunnelling between branches, on forces from r²SCAN", "program": "The DFT code, phono3py 4.13 and FourPhonon 1.3, with our own scripts for the force constants", "known_error": "In our test of r²SCAN near 300 K on 44 crystals that are bonded in three dimensions, it lay typically 13% above single crystals' measured values and 50% above polycrystals', and one in ten was off by a factor of 2."}, "notes": ["The crystal is taken as perfectly ordered, and any mixing of its elements on one kind of site, as in a solid solution, would usually lower the conductivity, and greatly if their masses differ widely.", "The conductivity is a mean over directions, for the perfect lattice as it is at 0 K, whether or not that survives to this temperature.", "The force constants were fitted to the forces in 64 randomly displaced supercells, with Born charges found by perturbation theory with r²SCAN.", "The strongest bonds set the cubic forces' share, which says little of a loosely held atom.", "The carriers' medians are weighted by the heat that each mode carries, and that of the free path needn't be the product of the other two. These medians follow whichever modes still carry the heat, so more scattering can raise them.", "Branches are counted from the lowest at each wavevector.", "The phonons' mesh has 375 wavevectors, and a listed mode's share of the heat is that of all its equivalent wavevectors together. The modes nearest Γ also stand for the longer waves that the mesh misses, so their shares, and those of the lowest frequencies, depend on the mesh.", "Tunnelling between branches is in the conductivity, and is left out of the shares of the heat and of the medians.", "Wavevectors q are in the reciprocal axes of the conventional cell.", "The remaining notes are on the crystal's structure and ground state.", "In a wide-gap oxide of Ti, V, Nb, Ta, Mo or W, the gap in r²SCAN is typically 0 to 15% below the measured edge of absorption, by our tests."], "values": {"conductivity_W_per_m_K": 3.9, "conductivity_by_axis_W_per_m_K": {"a": 3.8, "b": 3.8, "c": 4.1}, "isotopically_pure_conductivity_W_per_m_K": 3.9, "conductivity_in_100_nm_grains_W_per_m_K": 2.8, "conductivity_by_axis_within_one_100_nm_grain_W_per_m_K": {"a": 2.8, "b": 2.8, "c": 3.0}, "frequency_below_which_heat_is_carried_in_100_nm_grains_cm-1": {"50%": 72, "90%": 210}, "percent_of_heat_by_the_lowest_three_branches_in_100_nm_grains": 65, "lattice_thermal_diffusivity_mm2_per_s": 1.6, "isochoric_heat_capacity_MJ_per_m3_K": 2.38, "heat_carriers": {"median_free_path_nm": 30, "median_speed_km_per_s": 3.1, "median_lifetime_ps": 9.6, "percent_of_heat_capacity_that_carries_half_the_heat": 0.66}, "frequency_below_which_heat_is_carried_cm-1": {"50%": 57, "90%": 164}, "percent_of_heat_by_frequency_cm-1": {"0 to 50": 40, "50 to 100": 37, "100 to 150": 11, "150 to 200": 5, "200 to 250": 2, "250 to 300": 1, "over 300": 4}, "percent_of_heat_by_branch": {"1": 22, "2": 26, "3": 27, "4": 2, "5": 1, "6": 1, "7 to 66": 21}, "modes_that_carry_the_most_heat": [{"branch": 3, "at": "q = (1/5, 0, 0)", "equivalent_wavevectors": 6, "frequency_cm-1": 46, "speed_km_per_s": 5.7, "lifetime_ps": 21, "percent_of_heat": 8.0}, {"branch": 3, "at": "q = (0, 0, 1/5)", "equivalent_wavevectors": 2, "frequency_cm-1": 36, "speed_km_per_s": 6.0, "lifetime_ps": 43, "percent_of_heat": 4.5}, {"branch": 1, "at": "q = (1/5, 0, 0)", "equivalent_wavevectors": 6, "frequency_cm-1": 25, "speed_km_per_s": 3.2, "lifetime_ps": 35, "percent_of_heat": 4.2}, {"branch": 2, "at": "q = (0, 1/5, 1/5)", "equivalent_wavevectors": 6, "frequency_cm-1": 34, "speed_km_per_s": 3.4, "lifetime_ps": 32, "percent_of_heat": 3.5}, {"branch": 3, "at": "q = (1/5, 0, 1/5)", "equivalent_wavevectors": 6, "frequency_cm-1": 57, "speed_km_per_s": 5.5, "lifetime_ps": 12, "percent_of_heat": 3.5}, {"branch": 2, "at": "q = (1/5, 0, 1/5)", "equivalent_wavevectors": 6, "frequency_cm-1": 35, "speed_km_per_s": 3.5, "lifetime_ps": 29, "percent_of_heat": 3.3}, {"branch": 3, "at": "q = (0, 1/5, 1/5)", "equivalent_wavevectors": 6, "frequency_cm-1": 57, "speed_km_per_s": 5.5, "lifetime_ps": 11, "percent_of_heat": 3.1}, {"branch": 2, "at": "q = (1/5, 0, 0)", "equivalent_wavevectors": 6, "frequency_cm-1": 26, "speed_km_per_s": 3.2, "lifetime_ps": 20, "percent_of_heat": 2.5}], "heat_capacity_weighted_anharmonic_linewidth_percent_of_frequency": 2.6, "cubic_forces_at_classical_thermal_displacements_percent_of_harmonic": 17, "four_phonon_percent_of_heat_carrying_phonons_scattering": 6, "tunnelling_percent_of_conductivity": 12}, "structure": {"cell": {"a": 9.781, "c": 11.579}, "sites": [["Na", "6a", 0, 0, 0.25], ["Sr", "18e", 0.3522, 0, 0.25], ["Nb", "6b", 0, 0, 0], ["O", "36f", 0.0256, 0.1792, 0.4004]], "relaxed_in": "r²SCAN", "starting_structure": "a calculated one from the Materials Project"}, "ground_state": {"method": "r²SCAN", "program": "dft", "energy_above_hull_meV_per_atom": 0, "magnetic_order": "none"}, "notes_on_the_results": {"notes": ["The conductivity would be 7% higher without four-phonon scattering, and unchanged in the relaxation-time approximation.", "Our own correction for the longest sound waves, which phono3py's mesh samples poorly, gives 14% of the conductivity.", "The grains' walls are taken to scatter every phonon. The conductivity in grains includes 0.45 W/(m K) of tunnelling, which was calculated again with the walls' scattering added to the modes' widths. The values by axis within one grain include tunnelling.", "Tunnelling isn't calculated again for the mean values without four-phonon scattering and with one isotope of each element, but is held at 0.45 W/(m K).", "By the fitted force constants, the lowest optical mode at Γ is 97 cm⁻¹, moving the atoms mostly perpendicular to c, with 86% of its kinetic energy on Sr; and the lowest mode of the waves that double the cell, at q = (1/2, 0, 1/2), is 73 cm⁻¹, moving the atoms mostly perpendicular to c, with 65% of its kinetic energy on Sr, 15% on Nb and 15% on O. A mode can be low because its atoms are heavy, so these shares needn't show which atom is held most loosely.", "A separate calculation of its harmonic spectrum, by frozen waves, found no imaginary mode at its own wavevectors."]}, "run_times": {"this_property": ["Drawing of randomly displaced supercells: 2 s on 4 vCPUs (AMD EPYC).", "r²SCAN single point, 56 runs: from 9 s (110 atoms, 2 k-points) to 33 s (110 atoms, 2×2×2 k-mesh) on 16 vCPUs (AMD EPYC), summing to 15 min.", "r²SCAN single point, 12 runs (66 atoms, 4 k-points): 19 to 32 s each on 4 vCPUs (AMD EPYC), summing to 5.5 min.", "r²SCAN DFPT permittivity and Born charges with their ground state (22 atoms, 32 k-points, further k-points of its own for the field's response): 15 s on 16 vCPUs (AMD EPYC).", "phono3py and FourPhonon, phonon Boltzmann transport with three-phonon scattering and randomly sampled four-phonon processes, after a fit of force constants to given forces (22 atoms, 375 three-phonon q-points): 5.2 min on 16 vCPUs (AMD EPYC).", "Together these used 5.8 vCPU-hours."]}}